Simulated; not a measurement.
{"formula": "BaNb2O6", "space_group": "C222_1", "property": "core-level shift in X-ray photoemission", "of": {"line": "Nb 3d", "reference": "niobium, in space group 229"}, "method": {"name": "r²SCAN without spin–orbit coupling, with a core electron taken out of one atom in a supercell of 108 atoms, and the valence electrons relaxed (ΔSCF). Our own script subtracts the reference crystal's result", "program": "VASP 6.6.1, with our DFT code and pydefect 0.10.1 for a charged supercell's images", "known_error": "In our tests on 16 lines of oxides with a gap, 11 shifts were 0.4 to 1.5 eV above the measured ones, by 1.1 on average, and the others, which were Ti's and those of the narrow-gap Bi₂O₂Se, were up to 0.8 below them."}, "notes": ["The hole leaves the supercell charged. The screening part includes a correction of +0.37 eV for its periodic images, with the electrons' permittivity of 4.7 to 5.1 that our DFT code gives in r²SCAN.", "Counted from the valence band's top, as the known error's measurements of such crystals are too, a shift tells as much of that top as of the atom's charge. Counted from the Fermi level, as most spectra are, the line would lie higher by up to that top's real distance from the conduction band. The top is r²SCAN's, whose error differs between kinds of state, so a small shift between two crystals with unlike tops may be the functional's.", "The sites of Nb are numbered as the structure lists them, and a value without a site is the mean over its atoms.", "A positive shift is a higher binding energy than the reference's. The initial-state part is from the level's depth in the ground state, and the screening part is positive where the hole is screened less well than in the reference. Satellites, vibrations and surfaces are left out.", "The level's depth is from the crystal's own cell, and the screening part from two runs of the supercell with the same settings, with the hole and without. There the hole's atom is a species of its own, and the others may have softer PAW files.", "The reference was calculated at its measured structure.", "The remaining notes are on the crystal's structure and ground state.", "A real form can lie above another if it is made at high pressure or temperature. DFT can also misrank two forms, as r²SCAN puts rutile above anatase, and hcp Co above bcc.", "In a wide-gap oxide of Ti, V, Nb, Ta, Mo or W, the gap in r²SCAN is typically 0 to 15% below the measured edge of absorption, by our tests."], "structure": {"cell": {"a": 7.821, "b": 12.28, "c": 10.34}, "sites": [["Ba", "4b", 0, 0.0735, 0.25], ["Ba", "4b", 0, 0.6304, 0.25], ["Nb", "8c", 0.2284, 0.3617, 0.0722], ["Nb", "8c", 0.2318, 0.1431, 0.9228], ["O", "4a", 0.1979, 0, 0], ["O", "4a", 0.8089, 0, 0], ["O", "8c", -0.0003, 0.3799, 0.4649], ["O", "8c", -0.0021, 0.1589, 0.6146], ["O", "8c", 0.2197, 0.201, 0.3914], ["O", "8c", 0.2147, 0.4189, 0.25], ["O", "8c", 0.2191, 0.2035, 0.1078]], "relaxed_in": "r²SCAN", "starting_structure": "a measured one from the Crystallography Open Database"}, "values": {"binding_energy_from_the_valence_band_top_eV": 204.49, "binding_energy_shift_eV": 2.19, "initial_state_part_eV": 0.42, "screening_part_eV": 1.77, "binding_energy_from_the_valence_band_top_by_site_eV": {"Nb1": 204.51, "Nb2": 204.48}, "binding_energy_shift_by_site_eV": {"Nb1": 2.21, "Nb2": 2.18}, "initial_state_part_by_site_eV": {"Nb1": 0.43, "Nb2": 0.42}, "screening_part_by_site_eV": {"Nb1": 1.78, "Nb2": 1.76}, "counted_from": "the valence band's top", "reference_counted_from": "the Fermi level"}, "ground_state": {"method": "r²SCAN", "program": "our DFT code", "energy_above_hull_meV_per_atom": 7, "magnetic_order": "none"}, "notes_on_the_results": {"notes": ["The remaining notes are on the crystal's structure and ground state.", "The crystal lies 7 meV per atom above another structure of this formula, a measured one (COD 1534920) in space group P2_1/c."]}, "run_times": {"this_property": ["Our DFT code, r²SCAN DFPT permittivity and Born charges with their ground state (36 atoms, 24 k-points, further k-points of its own for the field's response): 58 s on 16 vCPUs (AMD EPYC).", "pydefect, image-charge correction: 2 s on 4 vCPUs (Intel Xeon).", "Its runs, timed or not, include those on its reference."]}}